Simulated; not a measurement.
{"formula": "PrRu2Si2", "space_group": "I4/mmm", "property": "optical response and colour of a metal", "method": {"name": "r²SCAN", "program": "our DFT code", "known_error": "In our tests on 21 metals, its reflectance near 633 nm missed the measured one by 4 percentage points in the median, but by 19 to 28 in copper, TiN and AuAl₂, and in an earlier test by 38 in VN."}, "notes": ["The spectrum is that of independent particles, without local fields or spin–orbit coupling. The free electrons' damping isn't calculated, but taken as 0.1 eV. The transitions between bands are smeared by 0.1 eV, and their lifetimes, which would smooth peaks and dips, are left out.", "A reflectance is a flat surface's at normal incidence, and the colour is that of its mirror reflection in daylight. They and ε are means over polarisations. The film is free-standing and has that mean ε, and the sunlight is AM1.5G. The sphere is far smaller than the wavelength, and a value for a range is a mean over photon energy.", "The 4f electrons of Pr are held in the core, so every transition from or to them is missing.", "The lowest plasmon is taken as the first energy at which ε₁ rises through zero with an ε₂ under 2, or under 5 if that zero is sharp. The strongest peak of energy loss can lie far higher. Over 8 eV ε₁ often grazes zero, so the plasmon can be many eV wide, and another zero could have counted. Its energy hasn't been tested against measurement.", "The remaining notes are on the crystal's structure and ground state.", "Pr is calculated as trivalent, with its 4f electrons held in the core, so their moment and levels are left out. Its PAW file is pslibrary's, regenerated with an added f projector that was set by agreement with VASP."], "structure": {"cell": {"a": 4.21, "c": 9.88}, "sites": [["Pr", "2a", 0, 0, 0], ["Ru", "4d", 0, 0.5, 0.25], ["Si", "4e", 0, 0, 0.361]], "relaxed_in": "r²SCAN", "starting_structure": "a calculated one from the Materials Project"}, "values": {"unscreened_plasma_energy_of_free_electrons_eV": 4.64, "least_unscreened_plasma_energy_over_polarisations_eV": 3.91, "polarisation_of_plasmon_and_onset": "along c", "lowest_plasmon_eV": 16.32, "interband_onset_eV": null, "reflectance_percent": {"450 nm": 37, "550 nm": 49, "633 nm": 48, "650 nm": 48}, "permittivity_at_633_nm": {"ε1": 4.8, "ε2": 17}, "interband_ε2": {"0.5 eV": 33, "0.75 eV": 29, "1 eV": 16, "1.25 eV": 12, "1.5 eV": 11, "2 eV": 17, "3 eV": 11, "5 eV": 10}, "colour_CIELAB": {"L*": 75, "a*": -4, "b*": 12, "C*": 12}, "sunlight_absorbed_by_an_opaque_piece_percent": 49, "daylight_through_a_10_nm_film_percent": 30, "width_of_hyperbolic_range_eV": 0.0, "absorption_of_a_small_sphere_in_water_um2_per_um3": {"400 to 700 nm": 18, "700 to 1350 nm": 8.2}, "mean_interband_ε2_from_800_to_2500_nm": 20}, "ground_state": {"method": "r²SCAN", "program": "our DFT code", "energy_above_hull_meV_per_atom": 0, "magnetic_order_without_4f_moments": "none"}, "notes_on_the_results": {"notes": ["The free electrons' plasma energy is 4.64 eV (3.9 across c and 5.8 along c). The plasmon is given for light polarised along c, where the crystal conducts best. That polarisation's ε₁ first rises through zero at 2.56 eV, but with an ε₂ of 5.6 that is too damped to count as a plasmon. The lowest zero that is sharp, or has little loss, is the plasmon at 16.32 eV.", "Up to 8 eV, the mean ε₂ of the transitions between bands has local peaks of 34 at 0.6 eV, 17 at 2.0 eV, 12 at 4.7 eV and 9.7 at 7.5 eV. For light polarised along c, the ε₂ of the transitions between bands is already over 1 at 0.3 eV, the lowest energy that is looked at, so no onset is given. A clear window, in which it stays under 1 just above the plasmon, is looked for only where the plasmon lies under 5 eV.", "At 633 nm, by axis, ε is 7.6 + 20i across c and −0.72 + 12i along c. Depending on the polarisation, it reflects 49% across c and 47% along c, a contrast of 2 points.", "Between 0.5 and 5 eV, a small sphere of it in water absorbs with its most prominent peak at 3.96 eV, where its cross-section for each volume is 32 μm² per μm³ and ε is 1.3 + 7.7i for the polarisation that absorbs most. By 5 eV that cross-section has risen further, to 43. The sphere's plasmon needs ε₁ near −3.5 and a small ε₂.", "From 1.25 eV to 2.55 eV, ε₁ is negative for one polarisation and positive for another, and that is the widest of several such stretches. But to count as hyperbolic it has to be larger in size than ε₂ in both, and no such range is 0.05 eV wide. Within that stretch it comes nearest at 1.51 eV, where ε is 6.1 + 11i across c and −5.6 + 11i along c."]}, "run_times": {"this_property": ["Our DFT code, r²SCAN single point with independent-particle optics (5 atoms, 600 k-points, 42 empty bands): 2.4 min on 4 vCPUs (AMD EPYC)."]}}